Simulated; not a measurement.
{"material": "R32 Ni₃Se₂(10-11) on R-3c Zr₃O(0001)", "family": "joints between two conductors", "design": {"substrate": "Zr3O", "film": "Ni3Se2", "fit": 1}, "method": "One abrupt interface between two stoichiometric slabs in vacuum, at 0 K, with the film strained to the substrate. Indices are on the axes of each space group's standard setting. Each crystal was relaxed beforehand in r²SCAN+rVV10 in VASP. The learned potential PET-MAD ranked its faces and endings, and with D3 chose the arrangement, and but for magnetic metals and some other magnets set the film's thinning and inner displacements and each slab's far face, which DFT holds as they are. r²SCAN+rVV10 in our DFT code (PAW, 480 eV, dipole correction) relaxed up to 6 Å on each side of the interface, and the same atoms of each slab alone, for up to three pairs of endings. The values are those of the pair with the highest work of separation less the cost of its two cuts, which is the potential's less what the bare slabs gain in DFT.", "check_against_measurements": {"summary": "The works were compared with published values for 30 pairs. The 6 pairs of solid elements, whose values rest on estimated surface energies, were 0.27 J/m² off (root mean square), but the 24 of a metal on a carbide, nitride or boride, mostly measured as liquid drops and then raised by 28% (the median by which the solid metals' calculated surface energies exceed their liquids' measured surface tensions), were 1.3 J/m² too high on average, and their differences hardly beat predicting none (1.15 against 1.26 J/m²). The work functions of 41 faces, nearly all of elements, were 0.31 eV off, and 0.11 eV too low on average. Works between other compounds, and the distance, are unchecked. About a fifth of the library was added after this comparison: most of its magnets, ordered alloys and semimetals, every crystal of over 24 atoms, and those with Pr, Nd or a noble gas.", "properties": {"work of separation": {"bar": "missed, with an error in a change of 1.18 J/m², against a bar of 0.45 and 1.44 for predicting no change", "least_change_taken_as_resolved": "1.45 J/m²"}, "contact potential": {"bar": "missed, with an error in a change of 0.41 eV, against a bar of 0.30 and 0.82 for predicting no change", "least_change_taken_as_resolved": "0.45 eV"}}}, "warnings": ["Nothing tests how far the two crystals would react in time, or whether this interface could be grown. Other faces, endings or oxygen contents can give very different values."], "substrate": {"formula": "Zr3O", "space_group": "R-3c", "lattice_lengths_A": [5.644, 5.644, 15.541], "face": "(0001)", "cells_in_the_ending": 1, "outer_planes_before_relaxing": "Zr₃, O at 1.3 Å, Zr₃ at 2.6 Å", "on_the_relaxed_bare_face": "each element's outermost atom lies at a depth of 0.0 Å for Zr and 1.3 Å for O", "bare_work_function_eV": 4.39}, "film": {"formula": "Ni3Se2", "space_group": "R32", "lattice_lengths_A": [5.96, 5.96, 7.173], "face": "(10-11)", "cells_in_the_ending": 1, "outer_planes_before_relaxing": "NiSe, Ni at 1.1 Å, NiSe at 2.1 Å", "on_the_relaxed_bare_face": "each element's outermost atom lies at a depth of 0.0 Å for Se and 0.3 Å for Ni", "note": "The lattice lengths are the unstrained crystal's, and the bare levels the strained film's.", "bare_work_function_eV": 4.64}, "fit": "5 cells of Ni₃Se₂(10-11) on 3 of Zr₃O(0001), with [10-1-2] along [1-210], in 82.8 Å² and 135 atoms; the film is strained by −1.6% and −4.2% in the plane and +3.0% along its normal", "values": {"work_of_separation_J_per_m2": 3.35, "shortest_distance_across_A": 2.54, "contact_potential_eV": 0.25}, "standard_errors": {}, "definitions": {"work_of_separation_J_per_m2": "The energy to part the interface into two relaxed slabs, with the film still strained.", "shortest_distance_across_A": "The shortest distance between an atom of the substrate and one of the film.", "contact_potential_eV": "The film's work function less the substrate's, on the bare faces that join."}, "search": ["the learned potential PET-MAD, with D3's dispersion, relaxed 64 placings of 2 pairs of endings, and has a work of separation of 3.54 J/m² for this one", "Zr₃O ends, before relaxing and in one cell of its face, in Zr₃, O at 1.3 Å, Zr₃ at 2.6 Å", "Ni₃Se₂ ends, before relaxing and in one cell of its face, in NiSe, Ni at 1.1 Å, NiSe at 2.1 Å", "Ni₃Se₂ is chiral, and the search may have laid it in either hand"], "other_endings": ["in the same DFT with Zr₃O ending in O, Zr₃ at 1.3 Å, O at 2.6 Å, which ranks 1.56 J/m² behind: contact potential +0.64 eV and work of separation 1.79 J/m², with a bare work function of 4.00 eV for Zr₃O and Ni–O nearest across (its joined cell's furthest atom, of Se, moved 0.69 Å)"], "bonding": "shortest distance across 2.54 Å (Ni–Zr, the film's atom first); contacts within 1.17 times their covalent radii and 0.7 Å of both atoms' shortest: Ni–Zr 19.3 per nm² at 2.54–3.34 Å, Se–Zr 16.9 per nm² at 2.63–3.37 Å", "structure": {"cell_A": [[5.644, 0.0, 0.0], [-2.822, 14.663, 0.0], [0.0, 0.0, 38.4]], "symbols": "O Zr Zr Zr O Zr Zr Zr O Zr Zr Zr O Zr Zr Zr O Zr Zr Zr O Zr Zr Zr O Zr Zr Zr O Zr Zr Zr O Zr Zr Zr O Zr Zr Zr O Zr Zr Zr O Zr Zr Zr O Zr Zr Zr O Zr Zr Zr O Zr Zr Zr Se Ni Ni Ni Se Se Ni Ni Ni Se Se Ni Ni Ni Se Se Ni Ni Ni Se Se Ni Ni Ni Se Se Ni Ni Ni Se Se Ni Ni Ni Se Se Ni Ni Ni Se Se Ni Ni Ni Se Se Ni Ni Ni Se Se Ni Ni Ni Se Se Ni Ni Ni Se Se Ni Ni Ni Se Se Ni Ni Ni Se Se Ni Ni Ni Se", "substrate_atoms": 60, "positions_from_the_learned_potential_A": [[2.82, 1.63, 7.02], [1.01, 1.65, 8.03], [3.7, 0.04, 8.02], [3.75, 3.18, 8.03], [0.0, 3.25, 9.3], [4.68, 4.83, 10.55], [4.76, 1.63, 10.55], [1.85, 3.3, 10.56], [5.64, 0.0, 11.84], [3.78, 0.04, 13.13], [3.72, 3.26, 13.13], [0.96, 1.59, 13.13], [2.81, 1.62, 14.42], [1.87, 3.21, 15.73], [-0.94, 14.63, 15.7], [4.66, 1.72, 15.7], [-0.01, 3.28, 16.99], [3.81, 3.32, 18.4], [0.86, 1.59, 18.22], [1.0, 4.87, 18.31], [0.0, 6.51, 7.02], [3.83, 6.53, 8.03], [0.88, 4.93, 8.02], [0.93, 8.07, 8.03], [2.83, 8.14, 9.3], [1.86, 9.72, 10.55], [1.93, 6.51, 10.55], [-0.97, 8.19, 10.56], [2.82, 4.89, 11.84], [0.96, 4.93, 13.13], [0.9, 8.15, 13.13], [3.78, 6.48, 13.13], [-0.01, 6.52, 14.42], [-1.01, 8.13, 15.66], [-0.88, 4.91, 15.74], [1.86, 6.54, 15.69], [2.82, 8.16, 16.93], [0.86, 8.14, 18.06], [3.8, 6.58, 18.26], [3.66, 9.71, 18.37], [2.82, 11.4, 7.02], [1.01, 11.42, 8.03], [3.7, 9.82, 8.02], [-1.89, 12.96, 8.03], [0.0, 13.03, 9.3], [-0.97, 14.6, 10.55], [-0.89, 11.4, 10.55], [1.85, 13.07, 10.56], [0.0, 9.78, 11.84], [-1.86, 9.81, 13.13], [-1.93, 13.03, 13.13], [0.96, 11.37, 13.13], [2.85, 11.42, 14.43], [1.88, 12.98, 15.73], [1.94, 9.8, 15.69], [-0.93, 11.41, 15.76], [0.02, 13.03, 16.98], [-1.8, 12.98, 18.37], [0.96, 11.44, 18.37], [3.73, 0.1, 18.13], [2.12, 5.04, 31.38], [4.21, 5.85, 31.02], [0.74, 6.51, 30.16], [-0.06, 2.73, 29.04], [-0.62, 4.99, 29.0], [2.01, 4.98, 26.95], [4.21, 5.68, 26.9], [0.68, 6.47, 25.83], [-0.03, 2.76, 24.77], [-0.67, 4.98, 24.69], [1.98, 5.02, 22.6], [4.21, 5.7, 22.58], [0.66, 6.56, 21.27], [2.66, 5.48, 20.32], [-0.73, 5.03, 20.35], [2.12, 10.91, 31.38], [-1.43, 11.71, 31.02], [0.74, 12.37, 30.16], [-0.06, 8.59, 29.04], [-0.62, 10.86, 29.0], [2.01, 10.84, 26.95], [-1.43, 11.55, 26.9], [0.68, 12.33, 25.83], [-0.04, 8.61, 24.76], [-0.67, 10.84, 24.71], [1.99, 10.84, 22.67], [-1.46, 11.57, 22.64], [0.68, 12.35, 21.55], [2.69, 11.51, 20.38], [-0.73, 11.01, 20.42], [-0.71, 7.98, 31.38], [1.39, 8.78, 31.02], [3.56, 9.44, 30.16], [2.76, 5.66, 29.04], [2.2, 7.93, 29.0], [-0.81, 7.91, 26.95], [1.39, 8.62, 26.9], [3.5, 9.4, 25.83], [2.78, 5.69, 24.75], [2.16, 7.91, 24.69], [-0.78, 7.94, 22.61], [1.4, 8.63, 22.58], [3.5, 9.42, 21.48], [0.04, 8.85, 20.31], [2.32, 7.88, 20.29], [4.94, 2.11, 31.38], [1.39, 2.91, 31.02], [3.56, 3.57, 30.16], [-0.06, 14.46, 29.04], [2.2, 2.06, 29.0], [4.84, 2.05, 26.95], [1.39, 2.75, 26.9], [3.5, 3.53, 25.83], [-0.03, 14.49, 24.78], [2.17, 2.05, 24.7], [4.9, 2.06, 22.65], [1.43, 2.78, 22.61], [3.55, 3.5, 21.48], [0.13, 2.88, 20.38], [2.37, 1.94, 20.36], [-0.71, 13.84, 31.38], [1.39, 14.64, 31.02], [0.74, 0.64, 30.16], [2.76, 11.53, 29.04], [2.2, 13.79, 29.0], [-0.81, 13.78, 26.95], [1.39, 14.48, 26.9], [0.68, 0.6, 25.83], [2.78, 11.55, 24.78], [2.15, 13.78, 24.7], [-0.85, 13.81, 22.69], [1.38, 14.5, 22.61], [0.67, 0.64, 21.41], [-0.19, 14.3, 20.35], [2.12, 13.79, 20.34]], "relaxed_positions_A": [[2.82, 1.63, 7.02], [1.01, 1.65, 8.03], [3.7, 0.04, 8.02], [3.75, 3.18, 8.03], [0.0, 3.25, 9.3], [4.68, 4.83, 10.55], [4.76, 1.63, 10.55], [1.85, 3.3, 10.56], [5.64, 0.0, 11.84], [3.78, 0.04, 13.13], [3.72, 3.26, 13.13], [0.96, 1.59, 13.13], [2.81, 1.62, 14.44], [1.86, 3.21, 15.74], [-0.95, 14.63, 15.71], [4.65, 1.71, 15.73], [-0.01, 3.27, 17.02], [3.83, 3.33, 18.4], [0.91, 1.6, 18.23], [0.99, 4.87, 18.34], [0.0, 6.51, 7.02], [3.83, 6.53, 8.03], [0.88, 4.93, 8.02], [0.93, 8.07, 8.03], [2.83, 8.14, 9.3], [1.86, 9.72, 10.55], [1.93, 6.51, 10.55], [-0.97, 8.19, 10.56], [2.82, 4.89, 11.84], [0.96, 4.93, 13.13], [0.9, 8.15, 13.13], [3.78, 6.48, 13.13], [0.01, 6.52, 14.42], [-1.0, 8.11, 15.67], [-0.87, 4.9, 15.74], [1.87, 6.54, 15.7], [2.83, 8.15, 16.95], [0.84, 8.14, 18.07], [3.78, 6.57, 18.29], [3.69, 9.7, 18.35], [2.82, 11.4, 7.02], [1.01, 11.42, 8.03], [3.7, 9.82, 8.02], [-1.89, 12.96, 8.03], [0.0, 13.03, 9.3], [-0.97, 14.6, 10.55], [-0.89, 11.4, 10.55], [1.85, 13.07, 10.56], [0.0, 9.78, 11.84], [-1.86, 9.81, 13.13], [-1.93, 13.03, 13.13], [0.96, 11.37, 13.13], [2.83, 11.41, 14.44], [1.87, 12.97, 15.74], [1.95, 9.79, 15.69], [-0.94, 11.41, 15.75], [0.0, 13.01, 17.01], [-1.82, 13.01, 18.37], [0.98, 11.4, 18.36], [3.77, 0.03, 18.15], [2.12, 5.08, 31.42], [4.22, 5.88, 31.07], [0.74, 6.54, 30.21], [-0.05, 2.76, 29.08], [-0.61, 5.02, 29.04], [2.02, 5.01, 26.99], [4.22, 5.72, 26.94], [0.69, 6.5, 25.87], [-0.02, 2.78, 24.83], [-0.66, 5.01, 24.73], [1.98, 5.04, 22.68], [4.19, 5.75, 22.64], [0.65, 6.57, 21.41], [2.72, 5.64, 20.46], [-0.72, 5.07, 20.41], [2.12, 10.94, 31.42], [-1.42, 11.74, 31.07], [0.74, 12.4, 30.21], [-0.05, 8.63, 29.08], [-0.61, 10.89, 29.04], [2.02, 10.87, 26.99], [-1.42, 11.58, 26.94], [0.69, 12.36, 25.87], [-0.03, 8.64, 24.82], [-0.66, 10.87, 24.74], [1.98, 10.89, 22.69], [-1.47, 11.59, 22.66], [0.65, 12.4, 21.53], [2.73, 11.58, 20.45], [-0.73, 11.0, 20.43], [-0.7, 8.01, 31.42], [1.4, 8.81, 31.07], [3.57, 9.47, 30.21], [2.77, 5.69, 29.08], [2.21, 7.96, 29.04], [-0.8, 7.94, 26.99], [1.4, 8.65, 26.94], [3.51, 9.43, 25.87], [2.78, 5.72, 24.8], [2.16, 7.94, 24.73], [-0.81, 7.98, 22.69], [1.36, 8.67, 22.61], [3.49, 9.44, 21.51], [-0.06, 8.75, 20.37], [2.25, 7.94, 20.34], [4.95, 2.14, 31.42], [1.4, 2.95, 31.07], [3.57, 3.6, 30.21], [-0.05, 14.49, 29.08], [2.21, 2.09, 29.04], [4.84, 2.08, 26.99], [1.4, 2.78, 26.94], [3.51, 3.56, 25.87], [-0.03, 14.51, 24.82], [2.17, 2.08, 24.74], [4.86, 2.1, 22.72], [1.4, 2.81, 22.63], [3.54, 3.56, 21.53], [0.04, 2.84, 20.42], [2.28, 2.07, 20.42], [-0.7, 13.87, 31.42], [1.4, 14.68, 31.07], [0.74, 0.67, 30.21], [2.77, 11.56, 29.08], [2.21, 13.82, 29.04], [-0.8, 13.81, 26.99], [1.4, 14.51, 26.94], [0.69, 0.63, 25.87], [2.78, 11.57, 24.81], [2.16, 13.8, 24.73], [-0.85, 13.83, 22.73], [1.35, 14.55, 22.62], [0.65, 0.66, 21.5], [-0.14, 14.46, 20.43], [2.14, 13.82, 20.38]], "largest_force_eV_per_A": 0.053}, "run_times": ["structure search with the learned potential PET-MAD and D3 (135 atoms): 203 s on 16 vCPUs (AMD EPYC).", "r²SCAN+rVV10 relaxation of a slab in our DFT code, 5 runs (60 to 135 atoms): 137 to 1,180 s each on 16 vCPUs (Intel Xeon).", "r²SCAN+rVV10 single point of a slab in our DFT code, 5 runs (60 to 135 atoms): 98 to 624 s each on 16 vCPUs (Intel Xeon)."]}